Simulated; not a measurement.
{"formula": "Rb5NaAs2", "space_group": "P6_3/mmc", "property": "phonon spectrum", "method": {"name": "harmonic phonons by finite displacements in r²SCAN+rVV10", "program": "Our DFT code for the forces and phonopy 4.13 for the interpolation, with our own scripts for the force constants and sums", "known_error": "In our tests of r²SCAN, 11 of 136 crystals with a measured structure had an imaginary mode, and in 7 crystals whose lowest mode was at 20i to 73i cm⁻¹, VASP's lay within 9 cm⁻¹ of it."}, "notes": ["The force constants are from frozen waves at 4 distinct wavevectors, on a superlattice that is at least 12 Å across. The softest waves were calculated again with more k-points.", "The band gap in r²SCAN+rVV10 is too small for Born charges, so the LO–TO splitting is left out near Γ, and the top of each band of modes may be too low. So may the highest frequency, and any gap between the bands may be too wide or not be real.", "The zone's boundary is listed only where a wave doubles the cell.", "A negative frequency is an imaginary one."], "caution": "Some of these results are doubtful; see the notes after them.", "values": {"has_imaginary_modes": true, "most_imaginary_frequency_cm-1": -15, "most_imaginary_at": "M", "highest_frequency_cm-1": 277, "optical_frequencies_at_gamma_cm-1": [-13, -9, -9, 20, 20, 25, 25, 28, 31, 31, 34, 37, 37, 39, 41, 44, 63, 68, 68, 69, 69, 71, 71, 72, 72, 76, 77, 79, 91, 100, 100, 101, 101, 101, 101, 102, 102, 124, 124, 124, 124, 134, 138, 273, 277], "frequencies_at_zone_boundary_cm-1": {"M": [-15, -15, -14, -6, 24, 26, 26, 27, 35, 42, 44, 44, 46, 47, 47, 48, 48, 51, 52, 57, 61, 67, 68, 68, 70, 71, 75, 79, 84, 88, 89, 94, 94, 95, 98, 100, 101, 101, 101, 102, 124, 125, 128, 128, 129, 129, 272, 272], "L": [-14, -14, -8, -8, 24, 24, 30, 30, 37, 37, 43, 43, 46, 46, 48, 48, 50, 50, 52, 52, 66, 66, 67, 67, 70, 70, 78, 78, 88, 88, 90, 90, 95, 95, 100, 100, 101, 101, 102, 102, 125, 125, 128, 128, 129, 129, 272, 272], "A": [-6, -6, -6, -6, 22, 22, 22, 22, 24, 24, 30, 30, 35, 35, 35, 35, 43, 43, 50, 50, 69, 69, 69, 69, 72, 72, 72, 72, 77, 77, 90, 90, 100, 100, 100, 100, 102, 102, 102, 102, 124, 124, 124, 124, 135, 135, 276, 276]}, "dispersion_cm-1": {"(ζ, 0, 0)": {"ζ = 0": [-13, -9, -9, 0, 0, 0, 20, 20, 25, 25, 28, 31, 31, 34, 37, 37, 39, 41, 44, 63, 68, 68, 69, 69, 71, 71, 72, 72, 76, 77, 79, 91, 100, 100, 101, 101, 101, 101, 102, 102, 124, 124, 124, 124, 134, 138, 273, 277], "ζ = 1/4*": [-7, 7, 11, 13, 19, 21, 23, 24, 27, 31, 32, 33, 39, 42, 45, 48, 51, 52, 55, 62, 63, 63, 65, 68, 69, 71, 72, 74, 76, 81, 82, 86, 100, 101, 101, 101, 101, 101, 102, 102, 124, 124, 126, 126, 130, 133, 272, 275], "ζ = 1/2": [-15, -15, -14, -6, 24, 26, 26, 27, 35, 42, 44, 44, 46, 47, 47, 48, 48, 51, 52, 57, 61, 67, 68, 68, 70, 71, 75, 79, 84, 88, 89, 94, 94, 95, 98, 100, 101, 101, 101, 102, 124, 125, 128, 128, 129, 129, 272, 272]}, "(ζ, ζ, 0)": {"ζ = 0": [-13, -9, -9, 0, 0, 0, 20, 20, 25, 25, 28, 31, 31, 34, 37, 37, 39, 41, 44, 63, 68, 68, 69, 69, 71, 71, 72, 72, 76, 77, 79, 91, 100, 100, 101, 101, 101, 101, 102, 102, 124, 124, 124, 124, 134, 138, 273, 277], "ζ = 1/3*": [-23, -23, -22, -21, 24, 30, 33, 36, 39, 39, 44, 44, 48, 48, 50, 50, 54, 54, 61, 61, 62, 62, 73, 73, 76, 77, 84, 84, 84, 86, 87, 89, 90, 90, 92, 92, 101, 101, 102, 102, 120, 120, 127, 127, 132, 133, 272, 272], "ζ = 3/8*": [-23, -22, -21, -21, 24, 30, 32, 35, 36, 42, 43, 44, 48, 49, 49, 51, 54, 55, 58, 59, 63, 63, 70, 74, 75, 76, 80, 82, 87, 87, 88, 89, 89, 92, 93, 94, 101, 101, 102, 102, 120, 121, 127, 127, 132, 132, 272, 272], "ζ = 1/2": [-15, -15, -14, -6, 24, 26, 26, 27, 35, 42, 44, 44, 46, 47, 47, 48, 48, 51, 52, 57, 61, 67, 68, 68, 70, 71, 75, 79, 84, 88, 89, 94, 94, 95, 98, 100, 101, 101, 101, 102, 124, 125, 128, 128, 129, 129, 272, 272]}, "(0, 0, ζ)": {"ζ = 0": [-13, -9, -9, 0, 0, 0, 20, 20, 25, 25, 28, 31, 31, 34, 37, 37, 39, 41, 44, 63, 68, 68, 69, 69, 71, 71, 72, 72, 76, 77, 79, 91, 100, 100, 101, 101, 101, 101, 102, 102, 124, 124, 124, 124, 134, 138, 273, 277], "ζ = 1/4*": [-8, -8, -3, -3, 12, 21, 21, 22, 24, 24, 29, 31, 33, 33, 36, 36, 41, 42, 44, 58, 68, 68, 69, 69, 71, 71, 72, 72, 76, 78, 84, 91, 100, 100, 101, 101, 102, 102, 102, 102, 124, 124, 124, 124, 134, 137, 274, 277], "ζ = 1/2": [-6, -6, -6, -6, 22, 22, 22, 22, 24, 24, 30, 30, 35, 35, 35, 35, 43, 43, 50, 50, 69, 69, 69, 69, 72, 72, 72, 72, 77, 77, 90, 90, 100, 100, 100, 100, 102, 102, 102, 102, 124, 124, 124, 124, 135, 135, 276, 276]}}, "density_of_states": {"bin_width_cm-1": 20, "percent_of_modes": [4, 15, 17, 18, 13, 11, 12, 0, 0, 0, 0, 0, 0, 4], "percent_imaginary": 5.4}, "mean_frequency_cm-1": null, "zero_point_energy_meV_per_atom": null, "vibrational_entropy_J_per_K_mol_atoms": null, "isochoric_heat_capacity_J_per_K_mol_atoms": null}, "structure": {"cell": {"a": 6.074, "c": 20.673}, "sites": [["Rb", "2c", "1/3", "2/3", 0.25], ["Rb", "4e", 0, 0, 0.1237], ["Rb", "4f", "1/3", "2/3", 0.0519], ["Na", "2d", "1/3", "2/3", 0.75], ["As", "4f", "1/3", "2/3", 0.6177]], "relaxed_in": "r²SCAN+rVV10", "starting_structure": "a calculated one from the Alexandria database"}, "ground_state": {"method": "r²SCAN+rVV10", "program": "our DFT code", "energy_above_hull_meV_per_atom": 39, "magnetic_order": "none"}, "notes_on_the_results": {"notes": ["With so small a gap the electrons are smeared by 0.15 eV, as a metal's are, which can put some of them across it.", "There are imaginary modes at 4 of the 4 wavevectors that were calculated. The lowest calculated mode is 15i cm⁻¹ at M. It has 83% of its kinetic energy on Rb and 11% on Na, and moves the atoms mostly perpendicular to c. Rb moves furthest. So the crystal would probably distort at 0 K, unless zero-point motion prevents it. Heat can make such a structure stable, which harmonic phonons can't show.", "The sums over the modes don't count as values, since they need every mode to be real. With every imaginary mode, which is 5.4% of all, taken as a real one of the same size, the sums over the zone give a mean frequency of 77 cm⁻¹, a zero-point energy of 14.3 meV per atom, and at 298 K an entropy of 55.9 and a heat capacity of 24.5 J/(K·mol of atoms). The lowest gap in the spectrum runs from 104 to 120 cm⁻¹.", "The dispersion's lines are in the reciprocal axes of the conventional cell, and run from Γ up to the wave that doubles the primitive cell. A point with * is interpolated, which is least sure for the lowest branches, and can make a real mode imaginary. A mode with * that lies below the lowest calculated one may be the interpolation's own error. Without the LO–TO splitting, its longitudinal modes may be too low at ζ = 0, and any interpolated point is less sure.", "The remaining notes are on the crystal's structure and ground state.", "In r²SCAN+rVV10, a gap as narrow as this crystal's is often half the real one, or less."]}, "run_times": {"this_property": ["Our DFT code, r²SCAN+rVV10 single point (16 atoms, 72 k-points): 52 s on 4 vCPUs (Intel Xeon).", "Our DFT code, r²SCAN+rVV10 single point, 61 runs: from 19 s (16 atoms, 72 k-points) to 5.1 min (32 atoms, 128 k-points) on 16 vCPUs, summing to 81 min.", "phonopy, phonon spectrum and thermal properties from given force constants (16 atoms): 2 s on 4 vCPUs (AMD EPYC).", "phonopy, phonon density of states from given force constants (16 atoms): 2 s on 4 vCPUs (AMD EPYC).", "phonopy, phonon dispersion from given force constants (16 atoms): 1 s on 4 vCPUs (AMD EPYC).", "Together these used 22 vCPU-hours."]}}